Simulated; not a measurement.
{"property": "capture of carriers at a defect's level", "host": "α-quartz SiO₂", "formula": "SiO2", "space_group": "P3_221", "defect": "Ge on a site of Si next to a vacancy of Si", "symbol": "Ge_Si–v_Si", "level": "(+1/0)", "series": ["Capture at the levels of Ge_Si–v_Si in α-quartz SiO₂", "Capture at the (+1/0) level of Ge_Si in α-quartz SiO₂, alone and with a neighbouring defect", "Capture at the (+1/0) level of v_Si in α-quartz SiO₂, alone and with a neighbouring defect"], "method": "Every value is calculated by DFT, and not measured, in our plane-wave PAW DFT code. Each is under its method's name: the screened hybrid HSE06; DD-r²SCAN, which is r²SCAN with a share of 1/ε∞ = 0.417 of unscreened exact exchange; the middle-range hybrid HISS; or plain r²SCAN, whose gap is too narrow. The cell has 144 sites, on r²SCAN's lattice, with one mean-value k-point and smooth cutoffs centred on 510 eV (HSE06 and HISS) and 540 eV (DD-r²SCAN and r²SCAN). Each charge's start came from a search of many sites, shapes and spins in r²SCAN and HSE06, on an earlier build. HSE06 relaxed those starts. To find two states that a downhill path joins, one charge's structure is then given the other charge and relaxed. Each method relaxed both states at those spins, and followed each along the line through the minima, with closed shells kept unpolarised. Lower electronic states were searched for at both minima's structures, and not at the other points. The points take a looser SCF tolerance than the default, which moved a test's energy by under 0.2 meV. Where the carrier leaves its orbital on the defect, the difference of the two curves is extended as a straight line. Levels have Kumagai and Oba's correction (Phys. Rev. B 89, 195205), and count from that method's own band edges. The ions beyond the cell are added, as a second vibration that a point charge displaces, to the relaxation energies, Huang–Rhys factors, light, barriers and cross-sections. Cross-sections follow Alkauskas, Yan and Van de Walle (Phys. Rev. B 90, 075202), on each method's anharmonic curves. All take HSE06's electron–phonon coupling with the bands within 26 meV of the edge, uncorrected for the cell's charge, and a point charge's Sommerfeld factor at HSE06's harmonic mean mass. That analysis is by our own code. There is no spin–orbit coupling, dispersion term, vibrational entropy or narrowing of the gap by vibrations.", "lab_check": {"result": "This kind missed most of the marks that were set before it was compared with measurements. Only its levels passed. The figures are HSE06's, mostly for Si, Ge and GaN, and no gate oxide or silicon nitride was checked.", "levels": "Passed in HSE06 and DD-r²SCAN, and missed in the other two. 55 of 57 were found, and missed by 0.13 eV on average (10% of the gap), and by up to 0.67. DD-r²SCAN's missed by 0.13, HISS's by 0.18 and r²SCAN's by 0.28. Differences within a host missed by 0.14 eV, which is 90% of their mean size, though those over 0.2 eV had the right sign in 93% of pairs. The only three in oxides (Ga₂O₃ and ZnO) were all about 0.4 eV too shallow (34 to 71% of their depth). HSE06's gaps of GaN and AlN are 8% too narrow, and the other hybrids' 5 to 16% too wide. Oxides' gaps may be further off.", "relaxation_energies": "Missed. 20 were too large by 0.17 eV on average (53% of the measured mean), as an offset and not a factor, and the other hybrids' were larger still. In GaN about 0.07 eV of that comes from how the measured ones are defined. Changes within a host were good to 28%, and those over 0.1 eV had the right sign in 96% of pairs. Ten phonon energies were 37% too low, largely as they leave out the ions beyond the cell.", "light": "Missed. All 16 energies were too low, by 0.45 eV on average (17%; DD-r²SCAN's missed by 12% and HISS's by 11%) and by up to 1.3 in ZnO, though changes over 0.2 eV within a host all had the right sign. Ten widths in GaN were within 11% on average, but their order was unreliable.", "cross_sections": "Missed badly. 30 of 44 got a value. The 16 that release under three times their relaxation energy were off by a median factor of 10, and by up to 10⁵. The other 14 were off by a median factor of about 6,000, and by up to 10¹⁰ or more, nearly all too low, as were all 7 at attractive centres.", "barriers": "Missed. The cross-sections' own had a value for only 11, which missed by 0.02 eV on average, or as much as their size. Of the 16 classical barriers on the curves, 8 were under 0.1 eV, and the rest were 0.12 to 2.3 eV. So a high barrier or a small cross-section here doesn't show that the real capture is slow."}, "known_error": "A random sample, of 69 levels of 25 defects, was repeated in HSE06 in a cell about twice as large, at one k-point. In gaps over 2 eV the levels moved by 0.3% of the gap on average, the relaxation energies by 1.5% of their mean and the barriers by 5% of theirs. In narrower gaps those were 1.3%, 7% and 27%, the last mostly in a few cases. Cross-sections typically moved under twofold, but at worst by over 10⁵ (in Ge). By the later, fuller set of those repeats, about one in nine distances between the minima, and one in seven Huang–Rhys factors, moved by 10% or more. Searching 26 crossings in all coordinates changed their barriers by about 20% of their mean, and lowered 5 by over 0.1 eV. In a small cell, VASP's HSE06 repeated 172 sums of the two relaxation energies to 0.3% of their mean in the wider gaps, and to 0.5% in the narrower. In one more it ended in another electronic state, and was 55% higher. A barrier that rests on an extended curve is rough. Searching 61 defects again, with three times the random moves, found a lower state at 7 of their 183 stable charges (4%).", "definitions": "Q is the mass-weighted distance along the straight line from the higher charge's minimum (x = 0) to the lower's (x = 1). A charge's relaxation energy is its energy at the other's structure above its own minimum. Its phonon energy is from the cell's curvature along Q about that minimum, and its Huang–Rhys factor counts the phonons in its relaxation. A barrier on the curves is the least classical energy at which the two states meet, with the carrier at its band's edge. Tunnelling or a crossing off the line can make a real activation energy far lower, and a repulsive centre's field adds to it. Marcus's is (released − λ)²/4λ, for the mean relaxation energy λ, where the two are within twofold. A capture is inverted if it releases more than the final charge's relaxation energy. Light's energies are vertical ones, between the level and that band's edge. They're given where they lie in the gap and both charges keep the carrier on the defect, and don't show that it glows. A width is at half height, for a Gaussian. It takes one vibration along the line for all those in the cell, and so is narrower than they would give wherever soft and stiff ones both take part. A cross-section is for direct capture by many phonons alone, into one final structure, and is the coefficient over √(3kT/m), with the density-of-states mass. It leaves out capture through excited or hydrogen-like states, other vibrations, Auger capture and light, so a real one can be far larger. The carrier is taken to be in its band, though many oxides trap holes by themselves. A host's atom between the sites, with an empty site beside it, has sometimes just swung aside by about 1 Å, with its bonds whole. A small v is a vacancy.", "notes_with_values_in_HSE06_unless_they_name_another_method": ["Some of these results are doubtful; see the notes after them."], "band_gap_eV": {"HSE06": 7.82, "DD-r²SCAN": 10.58, "HISS": 8.97, "r²SCAN": 6.61}, "level_above_valence_band_eV": {"HSE06": 1.32, "DD-r²SCAN": 2.85, "HISS": 1.84, "r²SCAN": 0.53}, "distance_between_the_minima_u½Å": {"HSE06": 3.1, "DD-r²SCAN": 3.37, "HISS": 3.24, "r²SCAN": 3.12}, "longest_move_of_an_atom_Å": {"HSE06": 0.36, "DD-r²SCAN": 0.33, "HISS": 0.34, "r²SCAN": 0.38}, "part_of_each_relaxation_energy_from_ions_beyond_the_cell_eV": 0.33, "states": [{"charge": 1, "net_spin_μB": 1, "structure_in_HSE06": "One O lies between the sites, with 2 O at 1.30 to 1.35 Å. One O lies between the sites, with 1 Si at 1.69 Å and 1 Ge at 1.82 Å. One Ge lies 0.67 Å from a 4-fold site of Si, with 4 O at 1.70 to 1.82 Å. A 2-fold site of O is empty, 2.07 Å from the O, 1.80 Å from the O and 1.60 Å from the Ge. A 4-fold site of Si is empty, 1.35 Å from the O, 1.57 Å from the O and 2.78 Å from the Ge. A 2-fold site of O is empty, 2.92 Å from the O, 1.16 Å from the O and 2.97 Å from the Ge.", "relaxation_energy_eV": {"HSE06": 1.41, "DD-r²SCAN": 1.61, "HISS": 1.58, "r²SCAN": 0.89}, "phonon_energy_meV": {"HSE06": 31, "DD-r²SCAN": 30, "HISS": 31, "r²SCAN": 28}, "Huang_Rhys_factor": {"HSE06": 37.0, "DD-r²SCAN": 45.0, "HISS": 43.0, "r²SCAN": 22.0}}, {"charge": 0, "net_spin_μB": 0, "structure_in_HSE06": "One O lies between the sites, with 2 O at 1.41 to 1.42 Å. One O lies between the sites, with 1 Si at 1.66 Å and 1 Ge at 1.81 Å. One Ge lies 0.68 Å from a 4-fold site of Si, with 4 O at 1.70 to 1.81 Å. A 2-fold site of O is empty, 1.73 Å from the O, 1.87 Å from the O and 1.56 Å from the Ge. A 4-fold site of Si is empty, 1.24 Å from the O, 1.66 Å from the O and 2.73 Å from the Ge. A 2-fold site of O is empty, 2.85 Å from the O, 1.15 Å from the O and 2.95 Å from the Ge.", "relaxation_energy_eV": {"HSE06": 1.67, "DD-r²SCAN": 1.81, "HISS": 1.76, "r²SCAN": 1.54}, "phonon_energy_meV": {"HSE06": 35, "DD-r²SCAN": 34, "HISS": 35, "r²SCAN": 33}, "Huang_Rhys_factor": {"HSE06": 41.0, "DD-r²SCAN": 46.0, "HISS": 44.0, "r²SCAN": 40.0}}], "electron_capture": {"reaction": "Ge_Si–v_Si(+1) + e⁻ → Ge_Si–v_Si(0)", "centre": "attractive", "energy_released_eV": {"HSE06": 6.51, "DD-r²SCAN": 7.73, "HISS": 7.13, "r²SCAN": 6.08}, "barrier_rests_on_an_extended_curve_in": "r²SCAN", "barrier_on_the_curves_eV": {"HSE06": "over 2.5", "DD-r²SCAN": "over 2.5", "HISS": "over 2.5", "r²SCAN": "over 2.5"}, "Marcus's_barrier_eV": {"HSE06": "over 2.5", "DD-r²SCAN": "over 2.5", "HISS": "over 2.5", "r²SCAN": "over 2.5"}, "emitted_light_eV": {"HSE06": 4.84, "DD-r²SCAN": 5.92, "HISS": 5.37, "r²SCAN": 4.54}, "its_width_at_0_K_eV": {"HSE06": 0.7, "DD-r²SCAN": 0.71, "HISS": 0.71, "r²SCAN": 0.68}, "absorbed_light_that_frees_the_carrier_eV": {"DD-r²SCAN": 9.33, "HISS": 8.71}, "doubts_on_the_cross_section": "In HSE06 the capture releases over three times its relaxation energy, where one vibration gives far too little, and other routes usually take over. An attractive centre often captures much faster through its hydrogen-like states.", "direct_multiphonon_cross_section_at_300_K_cm²": {"HSE06": "under 1e-24", "DD-r²SCAN": "under 1e-24", "HISS": "under 1e-24", "r²SCAN": "under 1e-24"}, "in_HSE06": {"coupling_eV_per_u½Å": 0.042, "coupling_taken_at": "Ge_Si–v_Si(+1)", "Sommerfeld_factor_at_300_K": 25.0}}, "hole_capture": {"reaction": "Ge_Si–v_Si(0) + h⁺ → Ge_Si–v_Si(+1)", "centre": "neutral", "energy_released_eV": {"HSE06": 1.32, "DD-r²SCAN": 2.85, "HISS": 1.84, "r²SCAN": 0.53}, "barrier_rests_on_an_extended_curve_in": "HSE06, HISS and r²SCAN", "barrier_on_the_curves_eV": {"HSE06": 0.0, "HISS": 0.01, "r²SCAN": 0.09}, "Marcus's_barrier_eV": {"HSE06": 0.01, "DD-r²SCAN": 0.19, "HISS": 0.0, "r²SCAN": 0.1}, "emitted_light_eV": {"DD-r²SCAN": 1.25, "HISS": 0.26}, "its_width_at_0_K_eV": {"DD-r²SCAN": 0.65}, "absorbed_light_that_frees_the_carrier_eV": {"HSE06": 2.98, "DD-r²SCAN": 4.66, "HISS": 3.61, "r²SCAN": 2.07}, "no_cross_section": "No usable electron–phonon coupling was obtained."}, "agreement_between_methods": {"the_level_lies": {"in the gap's lower half": "HSE06, DD-r²SCAN, HISS and r²SCAN"}, "the_lower_barrier_on_the_curves_is": {"the hole's": "HSE06, DD-r²SCAN, HISS and r²SCAN"}, "the_electron's_capture_is": {"inverted": "HSE06, DD-r²SCAN, HISS and r²SCAN"}, "the_hole's_capture_is": {"not inverted": "HSE06 and r²SCAN", "inverted": "DD-r²SCAN and HISS"}, "range_of_λ_among_the_hybrids_as_percent_of_its_mean": 10}, "atoms_in_HSE06": {"orbital_that_takes_the_carrier": "By Löwdin's projections at x = 0.5 and one k-point, which can make like atoms differ, it has 46% on O1 (mostly p), 30% on O3 (mostly p) and 14% on O4 (mostly p), and 0% on the half of the atoms that is furthest from the defect.", "bonds_and_near_distances_that_change_most_Å_from_+1_to_0": ["O3–Si3 1.838 → 1.675", "O3–O1 1.304 → 1.422", "O3–O4 2.178 → 2.273", "Si2–O4 1.764 → 1.672", "O3–O2 2.962 → 2.871", "O1–O4 1.347 → 1.410", "Si3–O10 1.578 → 1.609", "O9–Si3 1.577 → 1.605"], "columns": "atom | place at x = 0, in Å from the defect's middle | move to x = 1, in Å | moments at x = 0 and 1, in μB | Bader charges likewise", "nearest_atoms": ["O1 | -1.81 0.75 0.06 | 0.14 -0.31 -0.11 | 0.44 0.00 | 0.17 -0.04", "O2 | 0.90 -0.14 0.32 | 0.10 0.02 0.01 | 0.00 0.00 | -1.47 -1.46", "Ge1 | 0.90 -1.40 -0.99 | -0.03 0.04 0.01 | 0.00 0.00 | 2.61 2.62", "O3 | -1.21 1.84 -0.33 | 0.11 -0.18 -0.17 | 0.34 0.00 | -0.46 -0.82", "O4 | -1.58 0.54 1.37 | 0.04 -0.11 -0.02 | 0.14 0.00 | -0.60 -0.82", "Si1 | 1.85 -0.03 1.71 | 0.03 0.01 0.02 | 0.00 0.00 | 3.33 3.33", "O5 | 1.92 -2.51 -0.21 | -0.04 -0.01 -0.04 | 0.00 0.00 | -1.50 -1.51", "O6 | 1.71 -0.86 -2.41 | -0.03 0.01 0.00 | 0.00 0.00 | -1.49 -1.49", "O7 | -0.42 -2.31 -1.80 | -0.01 0.01 -0.01 | 0.00 0.00 | -1.48 -1.48", "O8 | 1.93 1.33 2.67 | 0.01 0.01 0.02 | 0.00 0.00 | -1.66 -1.66", "Si2 | -3.12 0.46 2.23 | 0.10 0.01 -0.10 | 0.01 0.00 | 3.33 3.33", "Si3 | -2.14 2.68 -1.68 | 0.06 -0.14 0.14 | 0.01 0.00 | 3.32 3.33", "O9 | -2.93 1.52 -2.40 | -0.06 0.01 -0.01 | 0.00 0.00 | -1.67 -1.67", "O10 | -0.97 3.38 -2.46 | -0.05 -0.02 0.04 | 0.00 0.00 | -1.66 -1.67"]}, "curves_in_HSE06": {"columns": "x | Q in u½Å | the cell's energy in eV above its own minimum, of Ge_Si–v_Si(+1) | of Ge_Si–v_Si(0). Brackets mark a point that the curve leaves out, as one charge's electrons are changing their state there or before it, and a dash one that wasn't obtained.", "points": ["-1.56 | -4.84 | 2.597 | 7.633", "-1.14 | -3.52 | 1.394 | 5.548", "-0.74 | -2.28 | 0.594 | 3.796", "-0.35 | -1.09 | 0.137 | 2.370", "0.00 | 0.00 | 0.000 | 1.334", "0.25 | 0.77 | 0.071 | 0.763", "0.50 | 1.55 | 0.286 | 0.344", "0.75 | 2.32 | 0.640 | 0.087", "1.00 | 3.10 | (1.080) | 0.000", "1.32 | 4.08 | (1.598) | 0.143", "1.65 | 5.11 | – | 0.600", "1.99 | 6.18 | – | 1.394", "2.36 | 7.32 | – | 2.585"]}, "host_crystal": {"primitive_cell_Å": ["4.9192 0.0000 0.0000", "-2.4596 4.2602 0.0000", "0.0000 0.0000 5.4160"], "supercell_matrix": [[-2, 1, 0], [-2, -3, 0], [2, 1, 2]], "nearest_image_Å": 13, "means_over_directions_in_r²SCAN": {"optical_permittivity": 2.4, "static_permittivity": 4.5, "mean_longitudinal_optical_phonon_meV": 124}, "masses_of_one_band_and_valley_in_HSE06": {"electron": {"density_of_states": 0.49, "harmonic_mean": 0.49}, "hole": {"density_of_states": 4.2, "harmonic_mean": 3.0}}}, "notes_on_the_results": {"notes_with_values_in_HSE06_unless_they_name_another_method": ["The search for starts, in HSE06 or r²SCAN, met a state well under its own lowest Ge_Si–v_Si(+1), at this charge or another, in which the host had rearranged further or another defect had formed. That state wasn't taken as a start.", "In HSE06 the carrier changes its orbital on the defect between the minima. The curves keep to one orbital, so barriers beyond that change are less sure.", "In r²SCAN the relaxation energy of Ge_Si–v_Si(+1) is from a calculated point that the curves leave out, where the carrier has partly spread. The extended curve passes above it, at 1.13 eV, since the spreading lowers that point and the extension can overshoot, so the hole's barrier is rough.", "A level that involves a strongly relaxed state can depend on the cell. "]}, "run_times": ["HSE06 relaxation and search for lower electronic states in our DFT code, 3 runs (143 atoms): 19 to 23 s each on one H100.", "HSE06 in our DFT code: both charges' relaxations, the points of both curves, and the searches for lower electronic states (143 atoms): 116 s on one H100.", "HSE06 relaxation of the perfect supercell, and band edges in the primitive cell, in our DFT code (144 atoms): 15 s on one H200.", "HSE06 electron–phonon couplings with the band edges in our DFT code (143 atoms): 120 s on one H100.", "DD-r²SCAN in our DFT code: both charges' relaxations, the points of both curves, and the searches for lower electronic states (143 atoms): 185 s on one H100.", "DD-r²SCAN relaxation of the perfect supercell, and band edges in the primitive cell, in our DFT code (144 atoms): 14 s on one H200.", "HISS in our DFT code: both charges' relaxations, the points of both curves, and the searches for lower electronic states (143 atoms): 188 s on one H100.", "HISS relaxation of the perfect supercell, and band edges in the primitive cell, in our DFT code (144 atoms): 24 s on one H200.", "r²SCAN in our DFT code: both charges' relaxations, the points of both curves, and the searches for lower electronic states (143 atoms): 609 s on 32 vCPUs (Intel Xeon 6975P-C).", "r²SCAN relaxation of the perfect supercell, and band edges in the primitive cell, in our DFT code (144 atoms): 10 s on 32 vCPUs (AMD EPYC)."]}